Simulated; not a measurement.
{"formula": "Sr3W2O9", "space_group": "C2/c", "property": "infrared spectrum", "method": {"name": "r²SCAN, from the harmonic vibrations at Γ and the Born charges", "program": "dft", "known_error": "In our tests of r²SCAN on 200 measured infrared and Raman lines of 41 crystals, half of the frequencies were within 1.6% and nine in ten within 7%, soft ones worst, but no intensity was compared with a measurement."}, "notes": ["By symmetry, the optical modes are 20Ag + 22Bg, seen in Raman spectra alone; and 19Au + 20Bu, seen in infrared spectra alone.", "The lines are at their harmonic, transverse frequencies. Stability away from Γ wasn't calculated. Only some are described one by one, mostly the strongest. Intensities are areas, averaged over directions and for a mole of the formula as it's written. A relative one has the largest as 100, and is null where symmetry forbids the line. Brackets give the direction of the field that is absorbed. Only the main shares of the kinetic energy are given. A line with no motion named may still stretch bonds.", "The values leave out spin–orbit coupling.", "The remaining notes are on the crystal's structure and ground state.", "The measured crystal that matches it was made under high pressure, and may be only metastable at normal pressure.", "In a wide-gap oxide of Ti, V, Nb, Ta, Mo or W, the gap in r²SCAN is typically 0 to 15% below the measured edge of absorption, by our tests."], "structure": {"cell": {"a": 9.666, "b": 5.586, "c": 13.779, "beta": 103.15}, "sites": [["Sr", "4e", 0, 0.2403, 0.25], ["Sr", "8f", 0.1035, 0.2518, 0.5629], ["W", "8f", 0.1988, 0.2594, 0.844], ["O", "4e", 0, 0.7462, 0.25], ["O", "8f", 0.1163, 0.2059, 0.0906], ["O", "8f", 0.1203, 0.4832, 0.9125], ["O", "8f", 0.1579, 0.0071, 0.406], ["O", "8f", 0.2443, 0.4284, 0.2616]], "relaxed_in": "r²SCAN", "starting_structure": "a measured one from the Crystallography Open Database"}, "values": {"infrared_active_lines": 39, "strongest_line_cm-1": 642, "its_intensity_km_per_mol": 2063, "total_intensity_km_per_mol": 14457, "highest_polar_longitudinal_frequency_cm-1": 897, "lines": [{"frequency_cm-1": 31, "symmetry": "Bg", "relative_intensity": null, "raman_active": true, "kinetic_energy": "O 53%, W 31%, Sr 16%"}, {"frequency_cm-1": 143, "symmetry": "Bu (⊥ b)", "relative_intensity": 45, "raman_active": false, "kinetic_energy": "Sr 43%, O 35%, W 22%"}, {"frequency_cm-1": 183, "symmetry": "Bu (⊥ b)", "relative_intensity": 41, "raman_active": false, "kinetic_energy": "O 59%, W 29%"}, {"frequency_cm-1": 324, "symmetry": "Bu (⊥ b)", "relative_intensity": 44, "raman_active": false, "kinetic_energy": "O 74%, W 23%"}, {"frequency_cm-1": 575, "symmetry": "Bu (⊥ b)", "relative_intensity": 34, "raman_active": false, "kinetic_energy": "O 100%", "motion": "stretches W–O"}, {"frequency_cm-1": 587, "symmetry": "Au (∥ b)", "relative_intensity": 32, "raman_active": false, "kinetic_energy": "O 98%", "motion": "stretches W–O"}, {"frequency_cm-1": 642, "symmetry": "Bu (⊥ b)", "relative_intensity": 100, "raman_active": false, "kinetic_energy": "O 94%", "motion": "stretches W–O"}, {"frequency_cm-1": 714, "symmetry": "Bu (⊥ b)", "relative_intensity": 61, "raman_active": false, "kinetic_energy": "O 93%", "motion": "stretches W–O"}, {"frequency_cm-1": 739, "symmetry": "Au (∥ b)", "relative_intensity": 52, "raman_active": false, "kinetic_energy": "O 93%", "motion": "stretches W–O"}, {"frequency_cm-1": 895, "symmetry": "Bg", "relative_intensity": null, "raman_active": true, "kinetic_energy": "O 99%", "motion": "stretches W–O"}], "all_absorbing_lines_cm-1": [55, 81, 83, 95, 112, 126, 126, 130, 142, 143, 148, 156, 167, 168, 176, 183, 217, 229, 281, 287, 306, 308, 319, 324, 388, 393, 425, 429, 458, 459, 575, 587, 642, 714, 716, 739, 741, 883, 888], "their_relative_intensities": [17, 7, 2, 23, 6, 0, 24, 17, 14, 45, 27, 0, 30, 11, 3, 41, 14, 0, 22, 6, 8, 15, 6, 44, 0, 2, 0, 1, 1, 0, 34, 32, 100, 61, 17, 52, 11, 1, 5]}, "ground_state": {"method": "r²SCAN", "program": "dft", "energy_above_hull_meV_per_atom": 17, "magnetic_order": "none"}, "notes_on_the_results": {"notes": ["The Born charges, as means over directions and each element's atoms, are 2.74 for Sr, 6.68 for W and −2.40 for O."]}, "run_times": {"this_property": ["r²SCAN DFPT Γ-point phonons, permittivity and Born charges with their ground state (28 atoms, 30 k-points, 72-point k-mesh for the field's response in a reduced basis): 11 min on 16 vCPUs (AMD EPYC)."]}}